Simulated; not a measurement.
{"formula": "YSF", "space_group": "P6_3/mmc", "property": "spin–orbit splittings at the band edges", "method": {"name": "r²SCAN with spin–orbit coupling", "program": "dft", "known_error": "In our tests on 11 semiconductors with no atom heavier than tellurium, r²SCAN's split-off energies were typically 5% under the measured ones (in Carrier and Wei, arXiv:cond-mat/0403409), while its gaps are usually too narrow, and its spin splittings have had only one test against measurement (Sakano et al., arXiv:1205.3005)."}, "notes": ["The bands, and so the gap, were made self-consistent with spin–orbit coupling, with no atom moved.", "The crystal has an inversion, which with time reversal keeps every level twofold, so no band's spins are split.", "The remaining notes are on the crystal's structure and ground state.", "A real form can lie above another if it is made at high pressure or temperature. DFT can also misrank two forms, as r²SCAN puts rutile above anatase, and hcp Co above bcc.", "The gap in r²SCAN is typically 20 to 30% too narrow, by our tests."], "caution": "The crystal's structure or ground state is in some doubt; see the notes after the results.", "values": {"r²SCAN_gap_without_the_coupling_eV": 2.97, "r²SCAN_gap_with_the_coupling_eV": 2.94, "valence_top_at": "Γ", "conduction_bottom_at": "M", "valence_spin_splitting_meV": 0, "valence_spin_splitting_coefficient_α_eV_Å": 0, "conduction_spin_splitting_meV": 0, "conduction_spin_splitting_coefficient_α_eV_Å": 0}, "structure": {"cell": {"a": 4.039, "c": 16.784}, "sites": [["Y", "2a", 0, 0, 0], ["Y", "2c", "1/3", "2/3", 0.25], ["S", "4f", "1/3", "2/3", 0.0861], ["F", "2b", 0, 0, 0.25], ["F", "2d", "1/3", "2/3", 0.75]], "relaxed_in": "r²SCAN", "starting_structure": "a measured one from the Crystallography Open Database"}, "ground_state": {"method": "r²SCAN", "program": "dft", "energy_above_hull_meV_per_atom": 40, "magnetic_order": "none"}, "notes_on_the_results": {"notes": ["Without the coupling, neither edge is a threefold level that lies clear of the other bands, so no split-off energy is given.", "The remaining notes are on the crystal's structure and ground state.", "The crystal lies 40 meV per atom above another structure of this formula, one from the Materials Project in space group P4/nmm."]}, "run_times": {"this_property": ["r²SCAN+SOC single point with band energies (12 atoms, 72 k-points, with a search for the band edges over many further k-points): 7 s on 16 vCPUs (AMD EPYC)."]}}